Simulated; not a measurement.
{"material": "W(110) on BeO(11−20) (wurtzite structure)", "family": "metal films on oxides and halides", "design": {"metal": "W(110)", "substrate": "BeO(11-20)"}, "interface": "W(110) on BeO(11−20) (wurtzite structure)", "metal_structure": "bcc", "model": "A clean film on a clean face, at 0 K. It is strained to a common cell with at least six of its atoms to a layer, and never to a smaller one or a multiple of that, even where the two lattices match, so it usually meets the face at many different sites. The work of adhesion is the work to part them, or twice the metal's surface energy if that is less. The contact angle follows from it by the Young–Dupré equation.", "method": "r²SCAN+rVV10 with PAW at 450 eV, in the DFT code. The learned potential PET-MAD searched for the face's reconstruction and the film's placing, and DFT relaxed the lowest that it found, with the ceramic's lower half held and the film's outer layers rigid. There is no dipole correction. Each material's crystal and surface energy, and an insulator's band edges, were calculated once beforehand, and aren't among this design's timed runs.", "check_against_measurements": {"summary": "The work of adhesion was compared with published wetting, mostly read at second hand (Harding 1970, Ogino 1973, Li 1992, Gladkikh 2015, and others). Nearly all is of liquid drops, whose works were divided by 0.78, the median ratio of the liquids' measured tensions to the calculated surface energies. On 46 pairs, changes were 0.73 J/m² off, against 0.84 for predicting none, but changes of substrate alone were no better than predicting none, and Fe, Co and Ni on silica came out about 1 J/m² too low. So the least change is supported only for a change of metal. A single contact angle, fitted to all pairs, does better, at 0.60. Pairs that reacted in the laboratory were left out, though some are allowed here, such as Ti on MgO. The angle was not scored, and the height and the barrier are unchecked. Three pairs that were found later, on Y₂O₃ and BaTiO₃, were missed by 0.4 to 0.6 J/m², and leave those figures nearly as they are. Only 16 of the listed crystals were compared, so the rest are unchecked, as are films of Sb, Bi and compounds.", "properties": {"work of adhesion": {"bar": "missed, with an error in a change of 0.73 J/m² where at most 0.45 was allowed, and 73% of signs right where 80% were needed", "least_change_taken_as_resolved": "0.8 J/m²"}}, "failed": {"a work of adhesion's change between two substrates": "an error in a change of 0.68 J/m², against a bar of 0.45 and 0.60 for predicting no change"}}, "work_of_adhesion_J_per_m2": 1.23, "work_to_part_J_per_m2": 1.23, "work_to_part_before_sides_relax_J_per_m2": 2.08, "work_to_part_by_PET_MAD_J_per_m2": 0.89, "given_back_as_sides_relax_J_per_m2": {"film": 0.31, "ceramic": 0.53}, "contact_angle_degrees": 133, "metal_surface_energy_J_per_m2": 3.91, "ceramic_surface_energy_mean_of_both_faces_J_per_m2": 1.84, "first_layer_above_highest_ceramic_atom_angstrom": 2.2, "first_layer_to_nearest_ceramic_atom": {"W–Be": {"least_angstrom": 2.61, "mean_angstrom": 2.67, "film_atoms": 6, "film_atoms_near_the_least": 6, "near_means_within_angstrom": 0.35}, "W–O": {"least_angstrom": 2.22, "mean_angstrom": 2.62, "film_atoms": 6, "film_atoms_near_the_least": 4, "near_means_within_angstrom": 0.35}}, "in_the_top_angstrom_of_a_cell_of_the_bare_face": "2 O and 2 Be", "area_angstrom2": 40.6, "film_principal_strains": [-0.0186, -0.0242], "angle_as_laid_between_film_shortest_in_plane_bond_and_face_shortest_repeat_degrees": 35.4, "k_mesh": [6, 3, 1], "electron_barrier_with_HSE06_edges_eV": 5.01, "ceramic_HSE06_gap_on_its_mesh_eV": 9.63, "barrier_range_over_the_middle_atoms_eV": 0.39, "barrier_definition": "The bulk's HSE06 conduction edge, lined up on the electrostatic potential at the slab's middle atoms, less the slab's r²SCAN+rVV10 Fermi level. The range is the span of those atoms' line-ups. That span is between single sites of a thin, relaxed slab, and isn't the mean's error. In 173 test designs the innermost atoms alone moved the mean by at most about 0.25 eV.", "bulk_HSE06_and_r2SCAN_edges_seconds_on_16_CPUs": 11, "structure_relaxed_by_PET_MAD": {"cell_angstrom": [[0.0, 4.362, 0.0], [-9.307, 0.0, 0.0], [0.0, 0.0, 28.016]], "elements": ["Be", "Be", "O", "O", "Be", "Be", "O", "O", "Be", "Be", "Be", "Be", "O", "O", "O", "O", "Be", "Be", "O", "O", "Be", "Be", "O", "O", "Be", "Be", "Be", "Be", "O", "O", "O", "O", "Be", "Be", "Be", "Be", "O", "O", "O", "O", "Be", "Be", "O", "O", "Be", "Be", "O", "O", "Be", "Be", "Be", "Be", "O", "O", "O", "O", "W", "W", "W", "W", "W", "W", "W", "W", "W", "W", "W", "W", "W", "W", "W", "W", "W", "W", "W", "W", "W", "W", "W", "W"], "positions_angstrom": [[-1.718, 2.07, 5.68], [-6.371, 2.07, 5.68], [-1.571, 0.567, 5.5], [-6.225, 0.567, 5.5], [-2.934, 4.251, 5.682], [-7.588, 4.251, 5.682], [-3.082, 2.748, 5.502], [-7.736, 2.748, 5.502], [-0.76, -0.0, 6.768], [-5.413, -0.0, 6.768], [-3.893, 2.181, 6.768], [-8.547, 2.181, 6.768], [-0.779, 2.714, 6.8], [-5.433, 2.714, 6.8], [-3.874, 0.533, 6.801], [-8.527, 0.533, 6.801], [-1.554, 2.173, 8.177], [-6.208, 2.173, 8.177], [-1.545, 0.528, 8.163], [-6.198, 0.528, 8.163], [-3.098, 4.354, 8.178], [-7.752, 4.354, 8.178], [-3.108, 2.708, 8.164], [-7.762, 2.708, 8.164], [-0.776, 4.357, 9.509], [-5.429, 4.357, 9.509], [-3.878, 2.176, 9.509], [-8.531, 2.176, 9.509], [-0.776, 2.71, 9.509], [-5.429, 2.71, 9.509], [-3.878, 0.528, 9.509], [-8.531, 0.528, 9.509], [-3.127, 4.353, 10.859], [-7.729, 4.357, 10.816], [-1.578, 2.176, 10.815], [-6.179, 2.172, 10.857], [-3.132, 2.708, 10.899], [-7.721, 2.716, 10.84], [-1.585, 0.535, 10.84], [-6.174, 0.528, 10.898], [-3.861, 2.176, 12.3], [-8.553, 2.17, 12.111], [-3.879, 0.534, 12.324], [-8.564, 0.55, 12.123], [-0.753, 4.351, 12.111], [-5.445, 4.358, 12.301], [-0.743, 2.731, 12.122], [-5.426, 2.716, 12.323], [-2.923, 4.331, 13.518], [-7.874, 4.333, 13.423], [-1.431, 2.15, 13.421], [-6.384, 2.152, 13.516], [-2.874, 2.75, 13.522], [-7.868, 2.76, 13.444], [-1.438, 0.579, 13.444], [-6.43, 0.572, 13.52], [-8.491, 2.783, 15.544], [-10.119, 4.965, 15.542], [-11.763, 2.814, 15.703], [-13.222, 5.006, 15.961], [-14.694, 2.825, 15.96], [-6.85, 4.992, 15.708], [-7.018, 2.813, 17.995], [-8.544, 4.985, 17.918], [-10.071, 2.805, 17.918], [-11.597, 4.994, 17.996], [-13.168, 2.823, 18.091], [-14.754, 5.005, 18.09], [-8.532, 2.816, 20.28], [-10.083, 4.997, 20.28], [-11.634, 2.816, 20.28], [-13.186, 4.997, 20.28], [-14.737, 2.816, 20.28], [-6.981, 4.997, 20.28], [-6.981, 2.816, 22.516], [-8.532, 4.997, 22.516], [-10.083, 2.816, 22.516], [-11.634, 4.997, 22.516], [-13.186, 2.816, 22.516], [-14.737, 4.997, 22.516]]}, "structure_relaxed_by_DFT": {"cell_angstrom": [[0.0, 4.362, 0.0], [-9.307, 0.0, 0.0], [0.0, 0.0, 28.016]], "elements": ["Be", "Be", "O", "O", "Be", "Be", "O", "O", "Be", "Be", "Be", "Be", "O", "O", "O", "O", "Be", "Be", "O", "O", "Be", "Be", "O", "O", "Be", "Be", "Be", "Be", "O", "O", "O", "O", "Be", "Be", "Be", "Be", "O", "O", "O", "O", "Be", "Be", "O", "O", "Be", "Be", "O", "O", "Be", "Be", "Be", "Be", "O", "O", "O", "O", "W", "W", "W", "W", "W", "W", "W", "W", "W", "W", "W", "W", "W", "W", "W", "W", "W", "W", "W", "W", "W", "W", "W", "W"], "positions_angstrom": [[-1.718, 2.07, 5.68], [-6.371, 2.07, 5.68], [-1.571, 0.567, 5.5], [-6.225, 0.567, 5.5], [-2.934, 4.251, 5.682], [-7.588, 4.251, 5.682], [-3.082, 2.748, 5.502], [-7.736, 2.748, 5.502], [-0.76, 0.0, 6.768], [-5.413, 0.0, 6.768], [-3.893, 2.181, 6.768], [-8.547, 2.181, 6.768], [-0.779, 2.714, 6.8], [-5.433, 2.714, 6.8], [-3.874, 0.533, 6.801], [-8.527, 0.533, 6.801], [-1.554, 2.173, 8.177], [-6.208, 2.173, 8.177], [-1.545, 0.528, 8.163], [-6.198, 0.528, 8.163], [-3.098, 4.354, 8.178], [-7.752, 4.354, 8.178], [-3.108, 2.708, 8.164], [-7.762, 2.708, 8.164], [-0.776, 4.357, 9.509], [-5.429, 4.357, 9.509], [-3.878, 2.176, 9.509], [-8.531, 2.176, 9.509], [-0.776, 2.71, 9.509], [-5.429, 2.71, 9.509], [-3.878, 0.528, 9.509], [-8.531, 0.528, 9.509], [-3.13, 4.355, 10.877], [-7.726, 4.356, 10.824], [-1.581, 2.175, 10.824], [-6.177, 2.174, 10.877], [-3.133, 2.707, 10.881], [-7.723, 2.711, 10.832], [-1.584, 0.53, 10.831], [-6.174, 0.526, 10.881], [-3.861, 2.175, 12.308], [-8.55, 2.166, 12.123], [-3.877, 0.53, 12.309], [-8.566, 0.542, 12.108], [-0.757, 4.348, 12.123], [-5.446, 4.356, 12.308], [-0.741, 2.723, 12.108], [-5.43, 2.712, 12.309], [-2.929, 4.323, 13.533], [-7.869, 4.316, 13.402], [-1.438, 2.134, 13.402], [-6.378, 2.142, 13.533], [-2.87, 2.742, 13.495], [-7.873, 2.747, 13.446], [-1.434, 0.566, 13.446], [-6.437, 0.561, 13.495], [-8.493, 2.797, 15.579], [-10.122, 4.978, 15.579], [-11.767, 2.826, 15.705], [-13.232, 5.002, 15.918], [-14.689, 2.821, 15.918], [-6.847, 5.007, 15.705], [-7.014, 2.818, 17.969], [-8.54, 4.99, 17.908], [-10.074, 2.809, 17.908], [-11.6, 4.999, 17.969], [-13.17, 2.832, 18.058], [-14.751, 5.013, 18.058], [-8.532, 2.816, 20.261], [-10.083, 4.997, 20.261], [-11.634, 2.816, 20.261], [-13.185, 4.997, 20.261], [-14.736, 2.816, 20.261], [-6.98, 4.997, 20.261], [-6.98, 2.816, 22.497], [-8.532, 4.997, 22.497], [-10.083, 2.816, 22.497], [-11.634, 4.997, 22.497], [-13.185, 2.816, 22.497], [-14.736, 4.997, 22.497]]}, "run_times": ["search of a film's placings with PET-MAD (80 atoms): 45 s on 16 vCPUs (AMD EPYC).", "r²SCAN+rVV10 relaxation of a slab, 5 runs (24 to 80 atoms): 29 to 139 s each on 16 vCPUs (AMD EPYC).", "r²SCAN+rVV10 levels of a slab (80 atoms): 50 s on 16 vCPUs (Intel Xeon)."]}